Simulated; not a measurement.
{"material": "ZrOs₂ on GaSb(110)", "family": "metallic compounds on III–V and II–VI semiconductors", "design": {"semiconductor": "GaSb", "face": "(110)", "contact": "ZrOs2"}, "name": "ZrOs₂ on GaSb(110)", "semiconductor": "GaSb", "semiconductor_face": "(110)", "contact": "ZrOs2", "contact_structure": "relaxed from COD 1539255", "contact_space_group": "P6_3/mmc", "spin": "none, so any magnetic order is left out", "terminating_element": null, "segregated_element": null, "method": "Periodic cells of alternating semiconductor and contact, each with two interfaces and its own orientation of the contact, which takes the strain. The learned potential PET-MAD chose each cell's endings and arrangement. Our DFT code then relaxed all but the semiconductor's middle in r²SCAN (PAW, 480 eV). A barrier joins r²SCAN's Fermi level to the bulk's HSE06 band edges through the electrostatic potential in that middle, with spin–orbit coupling in the valence edge. It and the interface energy are means of the cell's two interfaces. The interface energy is against the bulk semiconductor and the strained contact, whose strain energy is the learned potential's, at the chemical potentials given, and against the pure element for any added atoms. A relaxation has settled once its forces are under 0.12 eV/Å and the next step promises under 0.03 eV, or once they are under 0.35 eV/Å and two steps have gained under 0.03 eV.", "check_against_measurements": {"summary": "This method failed its comparison with measurements on such contacts. Against 47 published barriers of cleanly laid contacts on III–V crystals, nearly all pure metals and two on an antimony-covered face, it was 0.30 eV off (root mean square), and 0.19 eV too low on average. The difference between two contacts on one crystal was 0.22 eV off, which is worse than the 0.17 eV of predicting none, though the difference between two semiconductors under one metal did beat that. These compounds, the ordered alloys and interface energies are unchecked. So these values are this method's, and aren't known to be a real contact's.", "properties": {}}, "notes": ["every interface is clean and at 0 K; the search lets the outer 3 to 4 Å of each crystal mix, which for a reactive metal can take up most or all of the contact, as that may be only 11 Å thick", "the search is short and can miss the lowest arrangement, and the barriers have no image lowering or band bending", "the k-mesh is shifted to leave out the zone's centre, so states at a band's very edge aren't sampled; a negative barrier means that the Fermi level lies in the band, and its size is rough", "VASP supplied the band edges' small steps from the k-mesh to the true extrema, and the spin–orbit shift"], "caution": "Some of these results are doubtful; see the notes after them.", "electron_barrier_eV": 0.1, "hole_barrier_eV": 0.44, "hse06_band_gap_eV": 0.54, "interface_energy_J_per_m2": 0.73, "values_are": "means over the cells", "cells_without_a_result": 0, "barrier_standard_error_eV": 0.14, "barrier_standard_error_is": "from the 0.14 eV by which such a contact's cells usually scatter", "chemical_potentials_against_the_elements_eV": {"Ga": -0.23, "Sb": -0.23, "Zr": -0.65, "Os": -0.32}, "cells": [{"contact_face": "(0001)", "contact_strains_percent": [-3.7, -5.6], "area_angstrom2": 106.4, "formula": "Ga48Os84Sb48Zr53", "electron_barrier_eV": 0.1, "hole_barrier_eV": 0.44, "interface_energy_J_per_m2": 0.73, "k_mesh": [4, 2, 1], "largest_force_eV_per_angstrom": 0.104, "relaxation_settled": true, "thickest_mixed_layer_angstrom": 2.6, "contact_atoms": 137, "contact_atoms_over_3.6_angstrom_from_the_semiconductors": 103, "structure_from_the_learned_potential": {"lattice_angstrom": [[-8.672, 0.0, 0.0], [-4.336, -12.264, 0.0], [3.122, -3.279, 46.482]], "species": ["Os", "Os", "Os", "Os", "Os", "Os", "Os", "Os", "Os", "Os", "Os", "Os", "Os", "Os", "Os", "Zr", "Zr", "Zr", "Zr", "Zr", "Os", "Os", "Os", "Os", "Os", "Zr", "Zr", "Zr", "Zr", "Zr", "Ga", "Ga", "Ga", "Sb", "Zr", "Ga", "Sb", "Sb", "Sb", "Zr", "Sb", "Sb", "Ga", "Sb", "Ga", "Sb", "Ga", "Ga", "Ga", "Sb", "Sb", "Ga", "Ga", "Sb", "Ga", "Sb", "Sb", "Sb", "Sb", "Sb", "Ga", "Ga", "Ga", "Ga", "Sb", "Sb", "Sb", "Sb", "Ga", "Ga", "Ga", "Ga", "Sb", "Sb", "Sb", "Sb", "Ga", "Ga", "Ga", "Ga", "Sb", "Sb", "Sb", "Sb", "Ga", "Ga", "Ga", "Ga", "Sb", "Sb", "Sb", "Sb", "Ga", "Ga", "Ga", "Ga", "Sb", "Sb", "Sb", "Sb", "Ga", "Ga", "Ga", "Ga", "Sb", "Ga", "Sb", "Sb", "Ga", "Ga", "Sb", "Ga", "Ga", "Ga", "Ga", "Sb", "Sb", "Ga", "Sb", "Sb", "Sb", "Zr", "Sb", "Sb", "Sb", "Ga", "Ga", "Ga", "Zr", "Zr", "Zr", "Zr", "Zr", "Os", "Os", "Os", "Os", "Ga", "Zr", "Zr", "Zr", "Zr", "Zr", "Os", "Os", "Os", "Os", "Os", "Os", "Os", "Os", "Os", "Os", "Os", "Os", "Os", "Os", "Os", "Zr", "Zr", "Zr", "Zr", "Zr", "Os", "Os", "Os", "Os", "Os", "Zr", "Zr", "Zr", "Zr", "Zr", "Os", "Os", "Os", "Os", "Os", "Os", "Os", "Os", "Os", "Os", "Os", "Os", "Os", "Os", "Os", "Zr", "Zr", "Zr", "Zr", "Zr", "Os", "Os", "Os", "Os", "Os", "Zr", "Zr", "Zr", "Zr", "Zr", "Os", "Os", "Os", "Os", "Os", "Os", "Os", "Os", "Os", "Os", "Os", "Os", "Os", "Os", "Os", "Zr", "Zr", "Zr", "Zr", "Zr", "Os", "Os", "Os", "Os", "Os", "Zr", "Zr", "Zr", "Zr", "Zr"], "cartesian_positions_angstrom": [[-7.879, -3.741, -16.741], [-3.584, -6.197, -16.76], [-3.541, -8.602, -16.684], [-10.018, -4.955, -16.76], [-9.972, -9.879, -16.692], [-7.911, -6.16, -16.722], [-1.306, -0.011, -16.654], [-7.894, -8.661, -16.698], [-3.546, -3.703, -16.714], [-3.518, -1.281, -16.584], [-5.689, -7.415, -16.614], [-12.183, -11.096, -16.556], [-7.833, -1.245, -16.541], [-5.665, -2.484, -16.537], [-7.821, -11.068, -16.342], [-1.33, -2.522, -15.26], [-5.766, -4.955, -15.247], [-10.125, -7.384, -15.223], [-5.62, -9.714, -14.987], [-5.635, -0.087, -14.924], [-2.804, -5.017, -14.499], [-7.299, -7.364, -14.446], [-11.324, -9.728, -14.409], [-7.192, -2.552, -14.289], [-2.617, -0.231, -14.231], [-12.868, -12.186, -13.864], [-8.632, -4.964, -13.886], [-8.498, -9.774, -13.862], [-4.168, -2.752, -13.859], [-4.507, -6.832, -13.308], [-9.33, -2.298, -12.582], [-4.254, -9.406, -12.527], [-4.196, -0.442, -12.31], [-6.194, -4.399, -12.212], [-10.491, -7.712, -12.081], [-7.278, -7.175, -12.033], [-6.373, -10.878, -12.01], [-10.623, -10.869, -11.962], [-2.163, -4.689, -11.906], [-6.652, -1.524, -11.781], [-4.445, -7.448, -10.202], [-8.748, -1.578, -9.76], [-6.377, -9.299, -9.773], [-4.345, -1.425, -9.721], [-2.281, -3.097, -9.75], [-8.534, -7.702, -9.727], [-10.941, -9.132, -9.73], [-6.505, -3.186, -9.61], [-4.295, -6.234, -7.691], [-10.874, -10.703, -7.616], [-2.192, -4.631, -7.597], [-0.008, -0.016, -7.573], [-8.676, -6.12, -7.575], [-6.468, -10.74, -7.566], [-8.672, -12.196, -7.544], [-6.453, -4.694, -7.521], [-8.672, -7.665, -5.42], [-4.336, -7.665, -5.42], [-4.336, -1.533, -5.42], [-8.672, -1.533, -5.42], [-6.504, -3.066, -5.42], [-2.168, -3.066, -5.42], [-6.504, -9.198, -5.42], [-10.84, -9.198, -5.42], [-6.504, -4.599, -3.252], [-2.168, -4.599, -3.252], [-6.504, -10.731, -3.252], [-10.84, -10.731, -3.252], [-4.336, 0.0, -3.252], [0.0, 0.0, -3.252], [-4.336, -6.132, -3.252], [-8.672, -6.132, -3.252], [-4.336, -1.533, -1.084], [-8.672, -1.533, -1.084], [-4.336, -7.665, -1.084], [-8.672, -7.665, -1.084], [-6.504, -9.198, -1.084], [-10.84, -9.198, -1.084], [-2.168, -3.066, -1.084], [-6.504, -3.066, -1.084], [-6.504, -10.731, 1.084], [-10.84, -10.731, 1.084], [-2.168, -4.599, 1.084], [-6.504, -4.599, 1.084], [-4.336, -6.132, 1.084], [-8.672, -6.132, 1.084], [0.0, 0.0, 1.084], [-4.336, 0.0, 1.084], [-4.336, -7.665, 3.252], [-8.672, -7.665, 3.252], [-8.672, -1.533, 3.252], [-4.336, -1.533, 3.252], [-2.168, -3.066, 3.252], [-6.504, -3.066, 3.252], [-10.84, -9.198, 3.252], [-6.504, -9.198, 3.252], [-2.168, -4.599, 5.42], [-6.504, -4.599, 5.42], [-10.84, -10.731, 5.42], [-6.504, -10.731, 5.42], [0.0, 0.0, 5.42], [-4.336, 0.0, 5.42], [-8.672, -6.132, 5.42], [-4.336, -6.132, 5.42], [-8.655, -7.704, 7.549], [-2.22, -3.033, 7.548], [-8.689, -1.56, 7.558], [-4.338, -1.512, 7.564], [-10.833, -9.185, 7.573], [-6.488, -3.039, 7.564], [-4.351, -7.696, 7.604], [-6.504, -9.272, 7.709], [-8.738, -5.988, 9.521], [-0.065, -0.028, 9.654], [-4.326, -6.083, 9.689], [-10.691, -10.789, 9.721], [-6.526, -4.57, 9.712], [-4.215, -0.128, 9.796], [-2.186, -4.438, 9.875], [-6.552, -10.634, 10.13], [-4.561, -1.801, 11.836], [-3.997, -10.607, 11.878], [-9.073, -7.226, 11.869], [-4.946, -7.59, 11.932], [-9.205, -1.467, 11.983], [-6.864, -3.293, 11.999], [-2.686, -5.77, 12.148], [-9.757, -10.176, 12.278], [-7.113, -10.746, 13.417], [-2.526, -3.19, 13.442], [-6.914, -5.852, 13.584], [-6.8, -0.797, 13.658], [-11.272, -8.232, 13.722], [-8.28, -3.268, 14.085], [-8.393, -8.384, 14.159], [-4.096, -5.785, 14.148], [-3.998, -0.804, 14.242], [-4.061, -10.669, 14.435], [-9.796, -5.745, 14.745], [-5.425, -3.331, 14.804], [-1.122, -0.806, 14.89], [-5.51, -8.29, 14.893], [-9.829, -10.684, 15.024], [-7.632, -6.984, 16.294], [-9.81, -3.314, 16.294], [-7.616, -4.566, 16.294], [-3.278, -4.517, 16.303], [-3.288, -7.009, 16.363], [-7.602, -2.071, 16.355], [-3.262, -2.115, 16.405], [-5.48, -0.883, 16.456], [-9.832, -8.202, 16.43], [-7.628, -9.484, 16.445], [-5.498, -5.774, 16.416], [-7.612, -11.879, 16.474], [-11.946, -11.93, 16.542], [-11.962, -9.415, 16.543], [-5.5, -10.678, 16.561], [-9.779, -10.67, 18.135], [-5.479, -8.192, 18.069], [-9.799, -5.76, 17.974], [-5.469, -3.316, 18.012], [-1.114, -0.895, 18.076], [-4.001, -0.885, 18.677], [-4.017, -10.674, 18.741], [-8.346, -8.192, 18.64], [-4.009, -5.738, 18.617], [-8.363, -3.332, 18.599], [-6.891, -10.677, 19.29], [-11.25, -8.203, 19.252], [-6.924, -5.756, 19.222], [-2.576, -3.325, 19.239], [-6.902, -0.868, 19.268], [-11.209, -10.674, 20.933], [-6.877, -8.214, 20.876], [-2.542, -5.764, 20.88], [-6.88, -3.322, 20.854], [-2.538, -0.872, 20.898], [-9.092, -9.465, 20.859], [-4.758, -7.01, 20.85], [-9.092, -4.563, 20.862], [-4.756, -2.118, 20.907], [-4.756, -11.932, 20.933], [-9.087, -11.88, 20.903], [-4.755, -9.417, 20.934], [-9.092, -6.963, 20.874], [-4.754, -4.518, 20.865], [-9.085, -2.074, 20.873], [-6.915, -10.671, 22.53], [-11.239, -8.207, 22.514], [-6.904, -5.759, 22.5], [-2.566, -3.315, 22.51], [-6.908, -0.877, 22.526], [-4.013, -0.875, 23.132], [-4.019, -10.679, 23.14], [-8.352, -8.21, 23.095], [-4.019, -5.758, 23.109], [-8.347, -3.322, 23.121], [-9.796, -10.678, 23.718], [-5.45, -8.209, 23.718], [-9.789, -5.753, 23.726], [-5.462, -3.318, 23.744], [-1.122, -0.865, 23.744], [-7.61, -9.472, 25.317], [-3.273, -7.007, 25.363], [-7.609, -4.556, 25.407], [-3.265, -2.114, 25.369], [-11.941, -11.931, 25.356], [-7.609, -11.881, 25.376], [-11.947, -9.418, 25.344], [-7.61, -6.961, 25.313], [-3.268, -4.51, 25.339], [-7.605, -2.068, 25.381], [-5.485, -10.68, 25.369], [-9.825, -8.214, 25.317], [-5.48, -5.756, 25.375], [-9.815, -3.312, 25.37], [-5.484, -0.87, 25.358], [-9.808, -10.683, 26.955], [-5.471, -8.215, 26.95], [-9.798, -5.754, 26.994], [-5.427, -3.299, 27.025], [-1.111, -0.882, 27.011], [-4.014, -0.881, 27.601], [-3.997, -10.683, 27.573], [-8.377, -8.212, 27.524], [-3.993, -5.724, 27.6], [-8.351, -3.309, 27.641], [-6.916, -10.675, 28.122], [-11.268, -8.207, 28.124], [-6.896, -5.755, 28.147], [-2.534, -3.324, 28.3], [-6.909, -0.875, 28.252]]}, "structure_relaxed_in_r2scan": {"lattice_angstrom": [[-8.672, 0.0, 0.0], [-4.336, -12.264, 0.0], [3.152, -3.32, 46.701]], "species": ["Os", "Os", "Os", "Os", "Os", "Os", "Os", "Os", "Os", "Os", "Os", "Os", "Os", "Os", "Os", "Zr", "Zr", "Zr", "Zr", "Zr", "Os", "Os", "Os", "Os", "Os", "Zr", "Zr", "Zr", "Zr", "Zr", "Ga", "Ga", "Ga", "Sb", "Zr", "Ga", "Sb", "Sb", "Sb", "Zr", "Sb", "Sb", "Ga", "Sb", "Ga", "Sb", "Ga", "Ga", "Ga", "Sb", "Sb", "Ga", "Ga", "Sb", "Ga", "Sb", "Sb", "Sb", "Sb", "Sb", "Ga", "Ga", "Ga", "Ga", "Sb", "Sb", "Sb", "Sb", "Ga", "Ga", "Ga", "Ga", "Sb", "Sb", "Sb", "Sb", "Ga", "Ga", "Ga", "Ga", "Sb", "Sb", "Sb", "Sb", "Ga", "Ga", "Ga", "Ga", "Sb", "Sb", "Sb", "Sb", "Ga", "Ga", "Ga", "Ga", "Sb", "Sb", "Sb", "Sb", "Ga", "Ga", "Ga", "Ga", "Sb", "Ga", "Sb", "Sb", "Ga", "Ga", "Sb", "Ga", "Ga", "Ga", "Ga", "Sb", "Sb", "Ga", "Sb", "Sb", "Sb", "Zr", "Sb", "Sb", "Sb", "Ga", "Ga", "Ga", "Zr", "Zr", "Zr", "Zr", "Zr", "Os", "Os", "Os", "Os", "Ga", "Zr", "Zr", "Zr", "Zr", "Zr", "Os", "Os", "Os", "Os", "Os", "Os", "Os", "Os", "Os", "Os", "Os", "Os", "Os", "Os", "Os", "Zr", "Zr", "Zr", "Zr", "Zr", "Os", "Os", "Os", "Os", "Os", "Zr", "Zr", "Zr", "Zr", "Zr", "Os", "Os", "Os", "Os", "Os", "Os", "Os", "Os", "Os", "Os", "Os", "Os", "Os", "Os", "Os", "Zr", "Zr", "Zr", "Zr", "Zr", "Os", "Os", "Os", "Os", "Os", "Zr", "Zr", "Zr", "Zr", "Zr", "Os", "Os", "Os", "Os", "Os", "Os", "Os", "Os", "Os", "Os", "Os", "Os", "Os", "Os", "Os", "Zr", "Zr", "Zr", "Zr", "Zr", "Os", "Os", "Os", "Os", "Os", "Zr", "Zr", "Zr", "Zr", "Zr"], "cartesian_positions_angstrom": [[-7.874, -3.737, -16.848], [-3.58, -6.182, -16.841], [-3.527, -8.6, -16.794], [-10.014, -4.958, -16.87], [-9.929, -9.875, -16.86], [-7.914, -6.16, -16.837], [-1.314, 0.047, -16.76], [-7.873, -8.675, -16.862], [-3.551, -3.67, -16.782], [-3.515, -1.234, -16.692], [-5.684, -7.376, -16.757], [-12.166, -11.071, -16.642], [-7.833, -1.209, -16.677], [-5.662, -2.47, -16.606], [-7.776, -11.033, -16.163], [-1.306, -2.48, -15.434], [-5.756, -4.97, -15.298], [-10.141, -7.383, -15.32], [-5.6, -9.571, -15.052], [-5.605, -0.075, -14.965], [-2.728, -5.014, -14.575], [-7.339, -7.333, -14.526], [-11.224, -9.764, -14.513], [-7.207, -2.545, -14.397], [-2.541, -0.354, -14.206], [-12.856, -12.117, -13.918], [-8.654, -4.886, -13.883], [-8.483, -9.73, -13.89], [-4.092, -2.743, -13.876], [-4.465, -6.538, -13.06], [-9.552, -2.144, -12.737], [-4.161, -9.224, -12.715], [-4.182, -0.388, -12.287], [-6.169, -4.278, -12.223], [-10.428, -7.63, -12.156], [-7.459, -7.004, -12.134], [-6.29, -10.774, -12.109], [-10.626, -10.806, -12.004], [-2.174, -4.663, -11.894], [-6.788, -1.469, -11.921], [-4.365, -7.506, -10.13], [-8.802, -1.485, -9.791], [-6.31, -9.36, -9.754], [-4.367, -1.432, -9.762], [-2.275, -3.077, -9.717], [-8.477, -7.748, -9.76], [-10.877, -9.148, -9.734], [-6.576, -3.08, -9.63], [-4.326, -6.251, -7.703], [-10.861, -10.708, -7.603], [-2.208, -4.641, -7.582], [0.011, -0.039, -7.577], [-8.676, -6.131, -7.614], [-6.462, -10.771, -7.538], [-8.677, -12.221, -7.572], [-6.468, -4.659, -7.562], [-8.672, -7.665, -5.42], [-4.336, -7.665, -5.42], [-4.336, -1.533, -5.42], [-8.672, -1.533, -5.42], [-6.504, -3.066, -5.42], [-2.168, -3.066, -5.42], [-6.504, -9.198, -5.42], [-10.84, -9.198, -5.42], [-6.504, -4.599, -3.252], [-2.168, -4.599, -3.252], [-6.504, -10.731, -3.252], [-10.84, -10.731, -3.252], [-4.336, 0.0, -3.252], [0.0, 0.0, -3.252], [-4.336, -6.132, -3.252], [-8.672, -6.132, -3.252], [-4.336, -1.533, -1.084], [-8.672, -1.533, -1.084], [-4.336, -7.665, -1.084], [-8.672, -7.665, -1.084], [-6.504, -9.198, -1.084], [-10.84, -9.198, -1.084], [-2.168, -3.066, -1.084], [-6.504, -3.066, -1.084], [-6.504, -10.731, 1.084], [-10.84, -10.731, 1.084], [-2.168, -4.599, 1.084], [-6.504, -4.599, 1.084], [-4.336, -6.132, 1.084], [-8.672, -6.132, 1.084], [0.0, 0.0, 1.084], [-4.336, 0.0, 1.084], [-4.336, -7.665, 3.252], [-8.672, -7.665, 3.252], [-8.672, -1.533, 3.252], [-4.336, -1.533, 3.252], [-2.168, -3.066, 3.252], [-6.504, -3.066, 3.252], [-10.84, -9.198, 3.252], [-6.504, -9.198, 3.252], [-2.168, -4.599, 5.42], [-6.504, -4.599, 5.42], [-10.84, -10.731, 5.42], [-6.504, -10.731, 5.42], [0.0, 0.0, 5.42], [-4.336, 0.0, 5.42], [-8.672, -6.132, 5.42], [-4.336, -6.132, 5.42], [-8.696, -7.682, 7.564], [-2.211, -3.061, 7.574], [-8.694, -1.555, 7.56], [-4.331, -1.532, 7.541], [-10.876, -9.183, 7.57], [-6.493, -3.045, 7.58], [-4.373, -7.673, 7.603], [-6.538, -9.251, 7.723], [-8.771, -5.959, 9.557], [-0.089, 0.053, 9.607], [-4.314, -6.08, 9.718], [-10.684, -10.809, 9.671], [-6.53, -4.569, 9.732], [-4.191, -0.089, 9.738], [-2.21, -4.38, 9.95], [-6.581, -10.554, 10.163], [-4.478, -1.737, 11.801], [-3.947, -10.565, 11.879], [-9.0, -7.359, 11.854], [-4.881, -7.568, 11.941], [-9.11, -1.388, 11.966], [-6.787, -3.243, 12.012], [-2.56, -5.855, 12.235], [-9.698, -10.11, 12.227], [-7.127, -10.812, 13.305], [-2.402, -3.201, 13.205], [-6.865, -5.879, 13.555], [-6.702, -0.79, 13.645], [-11.219, -8.24, 13.76], [-8.27, -3.311, 14.059], [-8.361, -8.383, 14.232], [-4.106, -5.767, 14.152], [-3.948, -0.813, 14.262], [-4.02, -10.687, 14.452], [-9.765, -5.698, 14.784], [-5.337, -3.346, 14.782], [-1.068, -0.823, 14.909], [-5.483, -8.343, 14.922], [-9.776, -10.673, 15.05], [-7.587, -6.999, 16.32], [-9.777, -3.323, 16.344], [-7.576, -4.574, 16.295], [-3.243, -4.522, 16.343], [-3.254, -7.021, 16.378], [-7.566, -2.076, 16.356], [-3.21, -2.117, 16.415], [-5.444, -0.889, 16.483], [-9.806, -8.219, 16.507], [-7.592, -9.489, 16.508], [-5.469, -5.785, 16.432], [-7.564, -11.893, 16.525], [-11.898, -11.941, 16.583], [-11.932, -9.425, 16.593], [-5.464, -10.698, 16.624], [-9.743, -10.693, 18.157], [-5.435, -8.185, 18.081], [-9.766, -5.765, 17.959], [-5.459, -3.334, 17.981], [-1.069, -0.924, 18.071], [-3.966, -0.913, 18.716], [-3.969, -10.69, 18.788], [-8.294, -8.189, 18.691], [-3.963, -5.733, 18.651], [-8.315, -3.347, 18.634], [-6.846, -10.685, 19.382], [-11.206, -8.199, 19.349], [-6.886, -5.761, 19.337], [-2.537, -3.347, 19.345], [-6.858, -0.895, 19.364], [-11.17, -10.682, 21.005], [-6.838, -8.215, 20.955], [-2.511, -5.765, 20.945], [-6.842, -3.331, 20.924], [-2.5, -0.886, 20.953], [-9.051, -9.477, 20.922], [-4.715, -7.03, 20.908], [-9.055, -4.579, 20.92], [-4.718, -2.13, 20.962], [-4.717, -11.946, 20.993], [-9.045, -11.883, 20.952], [-4.717, -9.431, 20.994], [-9.061, -6.972, 20.942], [-4.722, -4.527, 20.928], [-9.048, -2.082, 20.936], [-6.878, -10.675, 22.56], [-11.195, -8.21, 22.545], [-6.862, -5.764, 22.531], [-2.524, -3.329, 22.536], [-6.863, -0.894, 22.546], [-3.97, -0.881, 23.198], [-3.983, -10.69, 23.208], [-8.32, -8.215, 23.182], [-3.991, -5.774, 23.186], [-8.304, -3.336, 23.205], [-9.761, -10.686, 23.842], [-5.417, -8.219, 23.841], [-9.76, -5.758, 23.858], [-5.432, -3.33, 23.864], [-1.089, -0.871, 23.852], [-7.586, -9.489, 25.415], [-3.24, -7.024, 25.446], [-7.574, -4.563, 25.514], [-3.224, -2.127, 25.435], [-11.9, -11.937, 25.435], [-7.577, -11.887, 25.45], [-11.906, -9.431, 25.422], [-7.571, -6.97, 25.412], [-3.232, -4.521, 25.423], [-7.571, -2.069, 25.457], [-5.452, -10.697, 25.442], [-9.791, -8.227, 25.419], [-5.446, -5.761, 25.464], [-9.782, -3.324, 25.45], [-5.446, -0.886, 25.43], [-9.78, -10.712, 27.046], [-5.429, -8.229, 27.0], [-9.772, -5.763, 27.055], [-5.37, -3.305, 27.078], [-1.075, -0.913, 27.056], [-3.991, -0.903, 27.694], [-3.956, -10.692, 27.663], [-8.346, -8.216, 27.642], [-3.945, -5.725, 27.714], [-8.321, -3.32, 27.763], [-6.865, -10.697, 28.253], [-11.23, -8.216, 28.298], [-6.847, -5.783, 28.258], [-2.474, -3.363, 28.488], [-6.874, -0.92, 28.416]]}}], "notes_on_the_results": {"notes": ["the chemical potentials given are in the middle of the range that the two crystals allow; the search could add or remove atoms at those, as if from a reservoir, and the interface energy includes what that gained; had the two crystals been their only source, with pure elements left over, the same cells would give about 1.3 J/m², or less if those elements reacted in turn", "at electron barriers under 0.20 eV the Fermi level is inside r²SCAN's own conduction band, whose electrons may hold the barrier up", "in its cell the two crystals have mixed, so the interface isn't abrupt: the barrier there is that of the mixed layer found, and not of the contact's own crystal and face, and the interface energy includes the heat of that reaction, as far as this thin cell and short search let it go", "the calculated gap is 0.2 to 0.4 eV narrower than the measured one"]}, "run_times": ["structure search with the learned potential PET-MAD (233 atoms): 845 s on 16 vCPUs (Intel Xeon).", "r²SCAN relaxation in our DFT code (233 atoms): 799 s on 60 vCPUs (AMD EPYC).", "r²SCAN single point in our DFT code (233 atoms): 967 s on 60 vCPUs (AMD EPYC)."]}